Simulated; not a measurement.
{"formula": "LiMnTiO4", "space_group": "C2/c", "property": "band gap", "method": {"name": "HSE06, without phonons or spin–orbit coupling", "program": "dft", "known_error": "In our tests on 44 magnetic insulators of 3d metals, HSE06 missed the measured gap, mostly an edge of absorption, by 0.7 eV on average, and was usually too wide."}, "notes": ["HSE06's band edges were sought on its k-mesh, at points where the ground state's bands lie at or near their edges, and where its own levels pointed to a narrower gap. So a place that symmetry doesn't fix is usually taken from those bands, and is only rough.", "Excitations within a partly filled d shell can absorb light far below this gap.", "Coordinates of k are in the reciprocal axes of the conventional cell.", "The remaining notes are on the crystal's structure and ground state.", "r²SCAN+U can choose the wrong magnetic order, or give one to a crystal that really has none.", "With a U, an order of the d orbitals can distort a crystal far more than it really does."], "caution": "The crystal's structure or ground state is in some doubt; see the notes after the results.", "structure": {"cell": {"a": 8.198, "b": 8.232, "c": 5.969, "beta": 132.54}, "sites": [["Li", "4e", 0, 0.3744, 0.25], ["Mn", "4c", 0.25, 0.25, 0], ["Ti", "4a", 0, 0, 0], ["O", "8f", 0.0186, 0.2338, 0.002], ["O", "8f", 0.2189, 0.0113, 0.9567]], "relaxed_in": "r²SCAN+U (U = 1.7 eV on Mn and 1.4 eV on Ti)", "starting_structure": "a calculated one from the Materials Project"}, "values": {"band_gap_eV": 2.68, "gap_type": "indirect", "valence_top_at": "near k = (0.86, 0.1, −0.57)", "conduction_bottom_at": "Γ", "least_direct_gap_eV": 2.88, "least_direct_gap_at": "near k = (0.42, 0.25, −0.25)", "sizes_of_the_largest_moments_within_atomic_spheres_μB": {"Mn": 3.31}}, "ground_state": {"method": "r²SCAN+U", "program": "dft", "energy_above_hull_meV_per_atom": 27, "band_gap_eV": 1.49, "magnetic_order": "antiferromagnetic"}, "notes_on_the_results": {"notes": ["The remaining notes are on the crystal's structure and ground state.", "The crystal's relaxation began in space group Imma with 14 atoms in the primitive cell, and didn't keep that symmetry.", "Against the structure on which the magnetic orders were first compared, the lowest one's relaxation strains the crystal by up to 4.2% and shifts atoms by up to 0.11 Å."]}, "run_times": {"this_property": ["HSE06 single point with band energies (14 atoms, 48 k-points, bands at 5 k-points, spin-polarised): 51 s on 16 vCPUs (Intel Xeon)."]}}